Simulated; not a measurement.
{"formula": "BaAgZn", "space_group": "P6_3/mmc", "property": "electric field gradients and quadrupole couplings", "method": {"name": "r²SCAN", "program": "dft", "known_error": "In our tests on 74 crystals, 83 quadrupole couplings of various elements lay typically 10% from the measured ones, and within 25% four times in five, though small ones can be far off."}, "notes": ["The gradients are for atoms at rest. Vzz is the tensor's principal value of largest size. A coupling is the size of eQVzz/h, for the isotope's tabulated quadrupole moment Q (Stone, IAEA, INDC(NDS)-0833, 2021)."], "caution": "Some of these results are doubtful; see the notes after them.", "values": {"sites": {"Ba": {"Vzz_1e21_V_per_m2": -3.76, "asymmetry": 0.0, "isotope": "137Ba", "quadrupole_coupling_size_MHz": 21.5, "highest_NQR_line_MHz": 10.7}, "Ag": {"Vzz_1e21_V_per_m2": 8.86, "asymmetry": 0.0}, "Zn": {"Vzz_1e21_V_per_m2": 6.52, "asymmetry": 0.0, "Vzz_axis": "along c", "isotope": "67Zn", "quadrupole_coupling_size_MHz": 19.2, "highest_NQR_line_MHz": 5.77}}}, "structure": {"cell": {"a": 4.708, "c": 9.036}, "sites": [["Ba", "2a", 0, 0, 0], ["Ag", "2c", "1/3", "2/3", 0.25], ["Zn", "2d", "1/3", "2/3", 0.75]], "relaxed_in": "r²SCAN", "starting_structure": "a calculated one from the Alexandria database"}, "ground_state": {"method": "r²SCAN", "program": "dft", "energy_above_hull_meV_per_atom": 19, "magnetic_order": "none"}, "notes_on_the_results": {"notes": ["At Ba and Ag, a coarser mesh of k-points may change the gradient by up to a quarter, or by 0.04 × 10²¹ V/m² where it is small."]}, "run_times": {"this_property": ["r²SCAN single point with electric field gradients, 2 runs (6 atoms): 15 s (1,372 k-points) and 23 s (2,601 k-points) on 4 vCPUs (AMD EPYC)."]}}